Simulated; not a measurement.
{"formula": "BaAg3Ge", "space_group": "I4mm", "property": "optical response and colour of a metal", "method": {"name": "r²SCAN", "program": "dft", "known_error": "In our tests on 21 metals, its reflectance near 633 nm missed the measured one by 4 percentage points in the median, but by 19 to 28 in copper, TiN and AuAl₂, and in an earlier test by 38 in VN."}, "notes": ["The spectrum is that of independent particles, without local fields or spin–orbit coupling. The free electrons' damping isn't calculated, but taken as 0.1 eV. The transitions between bands are smeared by 0.1 eV, and their lifetimes, which would smooth peaks and dips, are left out.", "A reflectance is a flat surface's at normal incidence, and the colour is that of its mirror reflection in daylight. They and ε are means over polarisations. The film is free-standing and has that mean ε, and the sunlight is AM1.5G. The sphere is far smaller than the wavelength, and a value for a range is a mean over photon energy.", "r²SCAN puts the filled d bands of Ag too high, so any transitions from them begin too low, in a true metal by some tenths of an eV.", "The lowest plasmon is taken as the first energy at which ε₁ rises through zero with an ε₂ under 2, or under 5 if that zero is sharp. The strongest peak of energy loss can lie far higher. Over 8 eV ε₁ often grazes zero, so the plasmon can be many eV wide, and another zero could have counted. Its energy hasn't been tested against measurement."], "structure": {"cell": {"a": 4.834, "c": 10.232}, "sites": [["Ba", "2a", 0, 0, 0], ["Ag", "2a", 0, 0, 0.3855], ["Ag", "4b", 0, 0.5, 0.2401], ["Ge", "2a", 0, 0, 0.6434]], "relaxed_in": "r²SCAN", "starting_structure": "a guess, made by putting other elements into another crystal's structure, and relaxing or resizing it with learned potentials"}, "values": {"unscreened_plasma_energy_of_free_electrons_eV": 3.43, "least_unscreened_plasma_energy_over_polarisations_eV": 3.21, "polarisation_of_plasmon_and_onset": "along c", "lowest_plasmon_eV": 9.98, "interband_onset_eV": null, "reflectance_percent": {"450 nm": 59, "550 nm": 55, "633 nm": 56, "650 nm": 56}, "permittivity_at_633_nm": {"ε1": -1.1, "ε2": 21}, "interband_ε2": {"0.5 eV": 12, "0.75 eV": 39, "1 eV": 27, "1.25 eV": 19, "1.5 eV": 17, "2 eV": 20, "3 eV": 7.6, "5 eV": 4.7}, "plasmonic_quality_−ε1/ε2_at_633_nm": 0.05, "colour_CIELAB": {"L*": 79, "a*": 1, "b*": -2, "C*": 2}, "sunlight_absorbed_by_an_opaque_piece_percent": 45, "daylight_through_a_10_nm_film_percent": 24, "width_of_hyperbolic_range_eV": 0.0, "absorption_of_a_small_sphere_in_water_um2_per_um3": {"400 to 700 nm": 21, "700 to 1350 nm": 6.3}, "mean_interband_ε2_from_800_to_2500_nm": 25}, "ground_state": {"method": "r²SCAN", "program": "dft", "energy_above_hull_meV_per_atom": 60, "magnetic_order": "none"}, "notes_on_the_results": {"notes": ["The free electrons' plasma energy is 3.43 eV (3.2 across c and 3.8 along c). The plasmon is given for light polarised along c, where the crystal conducts best. That polarisation's ε₁ first rises through zero at 0.56 eV, but with an ε₂ of 38 that is too damped to count as a plasmon. The lowest zero that is sharp, or has little loss, is the plasmon at 9.98 eV.", "Up to 8 eV, the mean ε₂ of the transitions between bands has local peaks of 41 at 0.8 eV and 23 at 1.9 eV. For light polarised along c, the ε₂ of the transitions between bands is already over 1 at 0.3 eV, the lowest energy that is looked at, so no onset is given. A clear window, in which it stays under 1 just above the plasmon, is looked for only where the plasmon lies under 5 eV.", "At 633 nm, by axis, ε is 1.5 + 23i across c and −6.2 + 19i along c. Depending on the polarisation, it reflects 55% across c and 60% along c, a contrast of 5 points.", "The absorption of a small sphere of it in water has no strong, clear peak between 0.5 and 5 eV, but rises to 71 μm² per μm³ by 5 eV. The sphere's plasmon needs ε₁ near −3.5 and a small ε₂.", "From 4.33 eV to 5.37 eV, ε₁ is negative for one polarisation and positive for another, and that is the widest of several such stretches. But to count as hyperbolic it has to be larger in size than ε₂ in both, and no such range is 0.05 eV wide. Within that stretch it comes nearest at 4.82 eV, where ε is −0.74 + 4.5i across c and 0.70 + 4.2i along c."]}, "run_times": {"this_property": ["r²SCAN single point with independent-particle optics (5 atoms, 600 k-points, 80 bands, k·p interpolation between the k-points): 52 s on 4 vCPUs (AMD EPYC)."]}}